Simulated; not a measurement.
{"formula": "Cu2ZnSnTe2Se2", "space_group": "C2", "property": "Pockels effect", "method": {"name": "r²SCAN perturbation theory for χ⁽²⁾, the Raman tensors and the Born charges, and r²SCAN+rVV10 finite displacements for the vibrations at Γ, in a clamped cell at 0 K and at low optical frequency", "program": "The DFT code, with our own scripts for combining those by Veithen, Gonze and Ghosez's formula", "known_error": "The error of these figures isn't known, since our tests against measurement counted no such run."}, "notes": ["Copper's filled 3d levels lie too high in r²SCAN, which often makes the gap far too narrow, so the electrons' response may be several times too large.", "Where a cation has a lone pair, as Pb, Bi and Sn can, r²SCAN can greatly overstate the polar distortion, as it did in PbTiO₃ and Sn₂P₂S₆.", "The remaining notes are on the crystal's structure and ground state.", "r²SCAN+rVV10 puts Cu's and Ag's filled d levels too high, so such a compound's gap is typically 0.6 to 1.1 eV too narrow, and can close."], "caution": "Some of these results are doubtful; see the notes after them.", "values": {"largest_r_pm_per_V": null, "largest_n3r_pm_per_V": null, "largest_n3r_over_the_permittivity_along_the_field_pm_per_V": null}, "structure": {"cell": {"a": 13.128, "b": 5.882, "c": 5.869, "beta": 116.36}, "sites": [["Cu", "4c", 0.25, 0, 0.2766], ["Zn", "2a", 0, 0.5186, 0], ["Sn", "2b", 0, 0.9775, 0.5], ["Te", "4c", 0.1383, 0.2591, 0.8968], ["Se", "4c", 0.1333, 0.7389, 0.3715]], "relaxed_in": "r²SCAN+rVV10", "starting_structure": "a calculated one from the Open Quantum Materials Database"}, "ground_state": {"method": "r²SCAN+rVV10", "program": "dft", "energy_above_hull_meV_per_atom": 36, "magnetic_order": "none"}, "notes_on_the_results": {"notes": ["This run failed a check, so its figures are only in these notes, as calculated, and aren't given as values. In r²SCAN+rVV10 the gap is only 0.07 eV, under our limit of 0.3 eV, below which a response of third order may be far off. In r²SCAN+rVV10 the least direct gap is only 0.07 eV, under our limit of 0.7 eV, below which a response of third order depends strongly on the gap, and may not be converged. In r²SCAN+rVV10 the gap is only 0.07 eV, under our limit of 0.1 eV, below which the response to a field may not be converged.", "The electrons' response keeps r²SCAN's own gap, which is about 0.1 eV on its k-mesh, though a mesh can miss the band edges. The cell is clamped, as above its acoustic resonances, so the part that a piezoelectric strain adds is left out.", "r in pm/V, with its electrons' and its ions' parts in brackets, and x along a, y along b and z normal to both: r₆₁ = +107 (+107, −0.89), r₂₂ = +104 (+103, +0.47), r₁₂ = +82.6 (+84.5, −1.96), r₄₁ = −68.0 (−66.6, −1.43), r₆₃ = −53.0 (−54.0, +1.02), r₅₂ = −52.0 (−53.0, +0.99), and the other independent entries are smaller.", "The largest coefficient for any polarisation of the light and direction of the field is 175 pm/V, for light polarised at θ = 69° from z and φ = 132° from x, and a field at θ = 72° from z and φ = 140° from x. The clamped permittivity along that field is 19.8.", "Of that coefficient, taken as positive, the electrons give +175 pm/V and the ions −0.72. The ions' largest parts come from the vibrations at 201 cm⁻¹ (−1.47 pm/V, with its kinetic energy 55% on Se and 36% on Sn), 148 cm⁻¹ (+1.02 pm/V, with 49% on Te, 21% on Zn, 19% on Se and 11% on Cu) and 54 cm⁻¹ (−0.81 pm/V, with 30% on Te, 28% on Cu, 16% on Se, 15% on Sn and 11% on Zn).", "The electrons' refractive index n at low frequency is 3.793 for light polarised at θ = 8° from z and φ = 0° from x; 3.892 along b; 4.353 at θ = 82° from z and φ = 180° from x (x lies along a, and z is normal to a and b). A field E changes the refractive index n by −n³rE/2.", "The product n³r reaches 12062 pm/V, for light polarised at θ = 72° from z and φ = 140° from x, and a field at θ = 72° from z and φ = 138° from x. There n is 4.139 and r is 170 pm/V, of which the electrons give +171 pm/V and the ions −1.15. The ions' largest parts come from the vibrations at 201 cm⁻¹ (−1.69 pm/V, with its kinetic energy 55% on Se and 36% on Sn) and 148 cm⁻¹ (+1.05 pm/V, with 49% on Te, 21% on Zn, 19% on Se and 11% on Cu).", "The ratio of n³r to the clamped permittivity along the field reaches 621 pm/V, for light polarised at θ = 72° from z and φ = 141° from x, and a field at θ = 70° from z and φ = 128° from x. There n is 4.145, the clamped permittivity is 19.1, and r is 167 pm/V, of which the electrons give +168 pm/V and the ions −1.29. The ions' largest parts come from the vibrations at 201 cm⁻¹ (−2.01 pm/V, with its kinetic energy 55% on Se and 36% on Sn) and 148 cm⁻¹ (+1.24 pm/V, with 49% on Te, 21% on Zn, 19% on Se and 11% on Cu).", "Spin–orbit coupling, which this response leaves out, closes the crystal's calculated gap, and if it closes the real one these values don't hold."]}, "run_times": {"this_property": ["r²SCAN DFPT Raman tensors and χ⁽²⁾ with their ground state (8 atoms, 4×4×4 k-mesh, 10×10×10 k-mesh for the density and further k-points of its own for the field's response): 36 min on 16 vCPUs (AMD EPYC).", "r²SCAN+rVV10 finite-difference Γ-point phonons with their ground state (8 atoms, 200 k-points): 3.6 min on 16 vCPUs (AMD EPYC).", "r²SCAN DFPT permittivity and Born charges with their ground state (8 atoms, 200 k-points, 9×9×9 k-mesh for the density and further k-points of its own for the field's response): 2.7 min on 16 vCPUs (AMD EPYC).", "Together these used 11 vCPU-hours."]}}